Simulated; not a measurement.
{"formula": "Ba8SrCa3W4O24", "space_group": "P-1", "property": "relaxed structure and formation energy", "method": {"name": "r²SCAN", "program": "dft", "known_error": "On oxides and halides in our tests, it missed measured formation enthalpies by 0.07 eV per atom and volumes by 1% on average. Its competing phases and elements may have used any of our builds. Put on one zero, their energies agreed within 0.13 meV per atom in nine of ten, but about one magnetic run in fifty ended in another state."}, "notes": ["The values with spin–orbit coupling rest on a further run, with no atom moved. All the others leave it out.", "The hull is built from a list of measured and predicted phases of these elements, in the same method. Most of those were relaxed by a learned potential and then loosely by DFT, which in a few left the potential's cell as it was.", "In our tests the cohesive energies of 22 transition metals missed by 0.4 eV per atom on average, and a compound carries its elements' errors in proportion.", "A label such as Ba1 counts that element's sites, in the structure's order.", "Our list of phases has no other structure of this formula, so none was compared.", "The relaxed crystal is itself among the listed phases, one from the Materials Project.", "In a wide-gap oxide of Ti, V, Nb, Ta, Mo or W, the gap in r²SCAN is typically 0 to 15% below the measured edge of absorption, by our tests."], "caution": "Some of these results are doubtful; see the notes after them.", "structure": {"cell": {"a": 5.946, "b": 10.405, "c": 10.324, "alpha": 80.79, "beta": 73.3, "gamma": 89.97}, "sites": [["Ba", "2i", 0.0655, 0.6829, 0.8743], ["Ba", "2i", 0.1928, 0.0638, 0.6203], ["Ba", "2i", 0.3131, 0.4377, 0.3755], ["Ba", "2i", 0.4356, 0.8051, 0.1285], ["Sr", "1a", 0, 0, 0], ["Ca", "1e", 0.5, 0.5, 0], ["Ca", "2i", 0.2484, 0.7511, 0.5005], ["W", "2i", 0.1257, 0.3782, 0.7474], ["W", "2i", 0.3705, 0.1266, 0.252], ["O", "2i", 0.0621, 0.2116, 0.8641], ["O", "2i", 0.0802, 0.6717, 0.3515], ["O", "2i", 0.1211, 0.1972, 0.3836], ["O", "2i", 0.1389, 0.5555, 0.127], ["O", "2i", 0.1414, 0.0839, 0.1666], ["O", "2i", 0.1891, 0.5469, 0.6328], ["O", "2i", 0.3106, 0.9571, 0.3693], ["O", "2i", 0.3289, 0.4278, 0.8496], ["O", "2i", 0.3899, 0.9456, 0.8794], ["O", "2i", 0.3894, 0.31, 0.6246], ["O", "2i", 0.4115, 0.8267, 0.6536], ["O", "2i", 0.438, 0.2947, 0.1339]], "relaxed_in": "r²SCAN", "before_relaxation": {"source": "a calculated one from the Materials Project", "space_group": "P-1", "cell": {"a": 6.038, "b": 10.511, "c": 10.511, "alpha": 80.08, "beta": 73.55, "gamma": 89.53}, "sites": [["Ba", "2i", 0.06, 0.6865, 0.8732], ["Ba", "2i", 0.1917, 0.0616, 0.6232], ["Ba", "2i", 0.31, 0.4386, 0.3744], ["Ba", "2i", 0.44, 0.8081, 0.1279], ["Sr", "1a", 0, 0, 0], ["Ca", "1e", 0.5, 0.5, 0], ["Ca", "2i", 0.2504, 0.7504, 0.4991], ["W", "2i", 0.126, 0.3773, 0.7483], ["W", "2i", 0.3733, 0.1265, 0.253], ["O", "2i", 0.0624, 0.2209, 0.8841], ["O", "2i", 0.0786, 0.6901, 0.3429], ["O", "2i", 0.1096, 0.2057, 0.3653], ["O", "2i", 0.1396, 0.5445, 0.1388], ["O", "2i", 0.168, 0.061, 0.1639], ["O", "2i", 0.1903, 0.5371, 0.6138], ["O", "2i", 0.3094, 0.9657, 0.3879], ["O", "2i", 0.3302, 0.4431, 0.8416], ["O", "2i", 0.3703, 0.9547, 0.858], ["O", "2i", 0.3895, 0.2974, 0.6372], ["O", "2i", 0.4208, 0.8075, 0.6555], ["O", "2i", 0.4398, 0.2859, 0.116]]}}, "values": {"formation_energy_eV_per_atom": -3.05, "energy_above_hull_meV_per_atom": 2, "cohesive_energy_eV_per_atom": 6.16, "band_gap_eV": 3.34, "density_g_per_cm3": 6.68, "volume_Å3_per_atom": 15.08, "magnetic_order": "none", "formation_energy_with_spin_orbit_eV_per_atom": -3.045, "band_gap_with_spin_orbit_eV": 3.32, "dimensions_of_bonding": 3, "is_polar": false, "nearest_neighbours_Å": {"W–O": 1.91, "Ca–O": 2.29, "Sr–O": 2.38, "Ba–O": 2.73}, "neighbours": {"Ba1, Ba2 and Ba3": "12 O at 2.73 to 3.36 Å [distorted BaO₁₂ cuboctahedron]", "Ba4": "12 O at 2.77 to 3.40 Å [distorted BaO₁₂ cuboctahedron]", "Sr": "6 O (2 at 2.38, 2 at 2.40 and 2 at 2.41 Å) [SrO₆ octahedron]", "Ca1 and Ca2": "6 O at 2.29 to 2.32 Å [CaO₆ octahedron]", "W1 and W2": "6 O at 1.91 to 1.94 Å [WO₆ octahedron]", "O1": "1 W at 1.92 Å, 1 Sr at 2.38 Å and 4 Ba at 2.94 to 3.07 Å", "O2, O4, O6, O7, O8, O10 and O12": "1 W at 1.92 to 1.94 Å, 1 Ca at 2.30 to 2.32 Å and 4 Ba at 2.77 to 3.21 Å", "O3 and O11": "1 W at 1.94 Å, 1 Ca at 2.29 to 2.31 Å and 4 Ba (2 at 2.73 to 2.81 and 2 at 3.16 to 3.31 Å)", "O5 and O9": "1 W at 1.91 Å, 1 Sr at 2.40 to 2.41 Å and 4 Ba (2 at 2.75 to 2.83 and 2 at 3.28 to 3.40 Å)"}, "shortest_distances_of_other_pairs_Å": {"Ba–W": 3.59, "Ba–Ca": 3.61, "Ba–Sr": 3.7}, "lowest_mixture_of_other_formulas": [{"formula": "Ba2CaWO6", "space_group": "C2/m", "share_of_atoms": 0.667, "formation_energy_eV_per_atom": -3.073, "structure_is_from": "the Materials Project"}, {"formula": "Ba8Sr3CaW4O24", "space_group": "P-1", "share_of_atoms": 0.333, "formation_energy_eV_per_atom": -3.011, "structure_is_from": "the Materials Project"}], "energy_above_that_mixture_meV_per_atom": 2}, "notes_on_the_results": {"notes": ["DFT reaches this structure both by itself and after a learned potential has taken the relaxation's first steps. No distortion of lower symmetry was looked for, except any that an order of spins or orbitals brings, so the crystal may be unstable against one.", "Through their 12 O, Ba1 and Ba2 each share faces with 6 Ba, 1 Sr, 3 Ca and 4 W, and corners with 12 Ba. Through its 12 O, Ba3 shares faces with 6 Ba, 4 Ca and 4 W, and corners with 12 Ba. Through its 12 O, Ba4 shares faces with 6 Ba, 2 Sr, 2 Ca and 4 W, and corners with 12 Ba. Through its 6 O, Sr shares faces with 8 Ba, and corners with 6 W. Through its 6 O, each Ca shares faces with 8 Ba, and corners with 6 W. Through its 6 O, W1 shares faces with 8 Ba, and corners with 1 Sr and 5 Ca. Through its 6 O, W2 shares faces with 8 Ba, and corners with 2 Sr and 4 Ca.", "The formation energy is relative to bcc Ba, fcc Sr (ferromagnetic in r²SCAN, unlike the real metal; the moments lower that metal by about 8 meV per Sr atom), fcc Ca, bcc W and O₂ molecules.", "No moments survive from a start with parallel spins.", "Whether the band gap is direct is left open, since the calculated cell is nearly 4 copies of a smaller one, whose bands it folds together."]}, "run_times": {"relaxation_and_ground_state": ["The learned potential PET-MAD, first guess at the structure, which DFT may not use (40 atoms): 17 s on 4 vCPUs (AMD EPYC).", "r²SCAN single point, 4 runs (40 atoms): from 9 s (12 k-points) to 30 s (72 k-points) on 16 vCPUs (AMD EPYC), summing to 76 s.", "r²SCAN relaxation, 2 runs (40 atoms): 19 s (12 k-points, 6 steps) and 27 s (16 k-points, 7 steps) on 16 vCPUs (AMD EPYC).", "r²SCAN single point with band energies, 2 runs (40 atoms, 16 k-points): 28 s (bands at 45 k-points) and 46 s (bands at 81 k-points) on 16 vCPUs (AMD EPYC).", "r²SCAN+SOC single point with band energies (40 atoms, 12 k-points, bands at 12 k-points): 38 s on 16 vCPUs (AMD EPYC).", "Together these used 64 vCPU-minutes."]}}